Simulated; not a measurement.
{"guest": "Ir", "face": "θ-CuAl₂(001)", "about": "Ir in place of Cu, from the face inwards. That bears on whether it gathers at the face of a growing film of CuAl2, or is buried in it. The face was cut from the crystal with a = 6.04, c = 4.87 Å, with Al outermost.", "method": "Plane-wave PAW DFT in VASP 6.6.1, with its usual datasets at 450 eV. rev-vdW-DF2 made the structures, from the proposals of the learned potential PET-MAD. RPBE, BEEF-vdW and r²SCAN+rVV10 are single points on those, with all lengths scaled to each one's own lattice. The face is an ideal one, in a small cell with no other defect, and energies are electronic unless they say otherwise. The slab is Al48Cu20, 11.9 Å thick with its lowest 24 atoms held, in a cell of 0.73 nm² by 25.7 Å. Its k-mesh is 3×3 for structures and 4×4 shifted for energies, which are extrapolated from a Gaussian smearing of 0.2 eV, and have a dipole correction. The slab's runs have no spin, and each state was tested for a magnet from one start in rev-vdW-DF2. Against rev-vdW-DF2's, lengths are +1.1% in RPBE, +0.4% in BEEF-vdW, -1.1% in r²SCAN+rVV10. The guest is counted from solid Ir, and the atom that it replaces from solid Cu, which needn't be in equilibrium with this compound.", "search": "One Cu atom was replaced in each of 2 of its planes. At each site, PET-MAD relaxed 32 starts up to 1.5 Å off the site, and DFT the lowest one or two that stayed within 2.4 Å of it and left the other atoms on theirs. Any structure in which whole planes of the film had slid was set aside, even if lower, since these values are for the unfaulted film. The guest may be lower between the atoms, on top of the face, or where a neighbour has filled the site, none of which is sought here, and nor is any barrier.", "known_errors": ["Our check against measurements, mostly quoted ones, had only lone atoms in pure metals, with no halogen and only two on a lattice site. It added the interstitials' zero-point energies. For the deepest H's energy against the enthalpy of solution in the bulk, in 14 cases (H), rev-vdW-DF2 was off by a mean 0.11 eV (24% of their mean size), and by 21% in the changes between them, which met our mark. The first figure is 42% in RPBE, 52% in BEEF-vdW and 23% in r²SCAN+rVV10. For the face's state against the deepest, beside the enthalpy of segregation, in 15 cases (C, S, Si and H), rev-vdW-DF2 was off by a mean 0.29 eV (23% of their mean size), and by 56% in the changes between them, which missed our mark. The first figure is 25% in RPBE, 25% in BEEF-vdW and 30% in r²SCAN+rVV10. Those on a lattice site were off by 0.70 eV (50%) and 0.75 eV (79%), against measurements that we had marked beforehand as weak.", "In random samples, the differences between a case's states and tops moved by a mean 0.01 eV (1% of their mean size) and at most 0.10 eV, in 174 cases, with two more k-points each way in rev-vdW-DF2. Lone atoms' formation energies then moved by a mean 0.01 eV (1% of their mean size) and at most 0.14 eV, in 171 cases. The Bader charges' grid wasn't tested.", "Our DFT code, a second code with its own datasets, differed on the energies between states and tops by a mean 0.02 eV (1% of their mean size) and at most 0.14 eV, in 122 cases, and in r²SCAN+rVV10 by a mean 0.02 eV (1% of their mean size) and at most 0.15 eV, in 122 cases. It didn't repeat the formation energies.", "On lattice sites, a larger slab moved those differences in rev-vdW-DF2 by a mean 0.11 eV (13% of their mean size) and at most 0.53 eV, in 18 cases, and the formation energies by a mean 0.09 eV (5% of their mean size) and at most 0.59 eV, in 20 cases.", "Between the atoms, a larger slab moved those differences in rev-vdW-DF2 by a mean 0.08 eV (4% of their mean size) and at most 0.37 eV, in 9 cases, and the formation energies by a mean 0.05 eV (4% of their mean size) and at most 0.20 eV, in 9 cases.", "With three times the starts, on the same potential, 1 of 119 states and 1 of 15 tops were new or over 0.05 eV lower."], "sites": [{"site_under_the_outermost_atoms_Å": 1.0, "the_guest_lies": "in the site", "formation_energy_eV": {"rev-vdW-DF2": -1.86, "RPBE": -1.93, "BEEF-vdW": -1.87, "r²SCAN+rVV10": -2.06, "range": "0.20 eV, 10% of their mean size", "signs": "agree"}, "energy_over_that_at_3.5_Å_eV": {"rev-vdW-DF2": -0.15, "RPBE": -0.15, "BEEF-vdW": -0.15, "r²SCAN+rVV10": -0.24, "range": "0.09 eV, 52% of their mean size", "signs": "agree"}, "in_rev-vdW-DF2": {"move_off_the_site_Å": 0.03, "height_over_the_clean_face's_outermost_atoms_Å": -0.95, "nearest_neighbours_Å": {"Al": [2.5, 2.5, 2.5, 2.5, 2.62, 2.62, 2.62, 2.62], "Cu": [2.56]}, "bader_charge_e": -3.98, "largest_move_of_a_film_atom_Å": 0.14, "it_and_its_neighbours_Å": "Ir 0.00 0.00 -0.95; Al -0.91 2.12 0.02; Al 2.12 0.91 0.02; Al -2.12 -0.91 0.02; Al 0.91 -2.12 0.02; Cu 0.00 0.00 -3.51; Al 0.78 2.13 -2.26; Al -2.13 0.78 -2.26; Al 2.13 -0.79 -2.26; Al -0.78 -2.13 -2.26"}}, {"site_under_the_outermost_atoms_Å": 3.5, "the_guest_lies": "in the site", "formation_energy_eV": {"rev-vdW-DF2": -1.71, "RPBE": -1.78, "BEEF-vdW": -1.73, "r²SCAN+rVV10": -1.82, "range": "0.11 eV, 6% of their mean size", "signs": "agree"}, "in_rev-vdW-DF2": {"move_off_the_site_Å": 0.06, "height_over_the_clean_face's_outermost_atoms_Å": -3.4, "nearest_neighbours_Å": {"Al": [2.55, 2.55, 2.55, 2.55, 2.58, 2.58, 2.58, 2.58], "Cu": [2.55, 2.66]}, "bader_charge_e": -3.88, "largest_move_of_a_film_atom_Å": 0.23, "it_and_its_neighbours_Å": "Ir 0.00 0.00 -3.40; Al 0.77 -2.12 -2.23; Al 2.13 0.77 -2.24; Al -0.77 2.13 -2.23; Al -2.13 -0.77 -2.24; Cu 0.00 0.00 -5.95; Al 0.77 2.11 -4.66; Al -2.11 0.77 -4.66; Al -0.77 -2.11 -4.66; Al 2.11 -0.77 -4.66; Cu 0.00 0.00 -0.75"}}], "run_times": ["rev-vdW-DF2 single points on a crystal at several volumes in VASP, 3 runs (1 to 6 atoms): 359 to 532 s each on 16 vCPUs (AMD EPYC).", "RPBE single points on a crystal at several volumes in VASP, 3 runs (1 to 6 atoms): 24 to 125 s each on 16 vCPUs (AMD EPYC).", "BEEF-vdW single points on a crystal at several volumes in VASP, 3 runs (1 to 6 atoms): 226 to 625 s each on 16 vCPUs (AMD EPYC, Intel Xeon).", "r²SCAN+rVV10 single points on a crystal at several volumes in VASP, 3 runs (1 to 6 atoms): 80 to 693 s each on 16 vCPUs (AMD EPYC).", "a search with the learned potential PET-MAD, 3 runs (68 atoms): 53 to 65 s each on 16 vCPUs (AMD EPYC).", "rev-vdW-DF2 relaxation of a slab in VASP, with the learned potential PET-MAD choosing the steps, 4 runs (68 atoms): 466 to 1,152 s each on 16 vCPUs (AMD EPYC, Intel Xeon).", "rev-vdW-DF2 single point on a slab in VASP, with Bader's charges by critic2, 3 runs (68 atoms): 276 to 485 s each on 16 vCPUs (AMD EPYC, Intel Xeon).", "RPBE, BEEF-vdW and r²SCAN+rVV10 single points on a slab in VASP, 3 runs (68 atoms): 1,952 to 2,288 s each on 16 vCPUs (AMD EPYC, Intel Xeon).", "rev-vdW-DF2 test for spin in VASP, 3 runs (68 atoms): 727 to 2,000 s each on 16 vCPUs (AMD EPYC, Intel Xeon)."]}